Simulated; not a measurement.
{"formula": "La2IrPt", "space_group": "P2_1/m", "property": "Bader charges", "method": {"name": "r²SCAN, with Bader's analysis of the density", "program": "our DFT code", "known_error": "In our tests on over 100 crystals, our DFT code's and VASP's mean charges of an element differed by 0.01 e in the median, and by about 0.3 e at most, in perchlorates, where our DFT code's match a calculation with all the electrons."}, "notes": ["A Bader charge is not an oxidation state: in a salt it's usually smaller, and in an alloy it also counts how the atoms share the space.", "Our own script averages the atoms' charges, and gives any maximum of the density on a bond between two like atoms of a non-metal or metalloid to those atoms.", "Electrons between the atoms, as in an electride, count as an atom's unless the density has a maximum there.", "The values leave out spin–orbit coupling."], "values": {"mean_charges_e": {"La": 1.46, "Ir": -1.53, "Pt": -1.39}, "mean_basin_volumes_Å3": {"La": 21.4, "Ir": 27.9, "Pt": 27.8}}, "structure": {"cell": {"a": 6.008, "b": 4.33, "c": 8.052, "beta": 109.8}, "sites": [["La", "2e", 0.2222, 0.25, 0.4377], ["La", "2e", 0.2255, 0.25, 0.9243], ["Ir", "2e", 0.682, 0.25, 0.2926], ["Pt", "2e", 0.6773, 0.25, 0.7947]], "relaxed_in": "r²SCAN", "starting_structure": "a calculated one from the Open Quantum Materials Database"}, "ground_state": {"method": "r²SCAN", "program": "our DFT code", "energy_above_hull_meV_per_atom": 10, "magnetic_order": "none"}, "notes_on_the_results": {"notes": ["The remaining notes are on the crystal's structure and ground state.", "The crystal lies 10 meV per atom above another structure of this formula, one built by analogy with a form of IrPtSn₂, in space group P-3m1."]}, "run_times": {"this_property": ["Our DFT code, r²SCAN single point with Bader charges (8 atoms, 480 k-points): 21 s on 16 vCPUs (Intel Xeon)."]}}